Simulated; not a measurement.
{"material": "amorphous Al₅₇Si₂₅Mg₁₈ oxide", "nominal_atomic_percent": {"Al": 22.49, "Mg": 7.1, "O": 60.55, "Si": 9.86}, "how_its_cells_were_made": "The learned potential PET-MAD-S 1.6 cooled 6 melts of about 98 atoms (starting temperature 3500 to 4300 K) at 76 to 95 K/ps, with its pressure corrected to DFT's, to 45% of their starting temperature, and then to 300 K in a few ps. VASP, in r²SCAN+rVV10 without spin, then relaxed each glass's atoms and volume at 0 K. Springs kept the hot anions from pairing. So fast a quench leaves more disorder than a real glass has, and the composition may really crystallise or unmix.", "cell": "Number 3 of 6. One cell's values scatter about the glass's.", "atoms_in_the_cell": {"Al": 22, "Mg": 7, "O": 58, "Si": 9}, "structure": {"method": "A learned potential's quench, last relaxed in r²SCAN+rVV10 by our DFT code.", "cubic_cell_side_angstrom": 10.16, "positions_angstrom": {"Al": [[6.52, 6.95, 3.57], [1.68, 1.16, 0.09], [2.03, 9.08, 5.68], [9.15, 6.99, 5.57], [9.13, 4.09, 6.9], [1.72, 3.51, 5.68], [9.48, 2.18, 4.54], [9.1, 5.59, 2.36], [7.86, 7.97, 0.53], [5.6, 9.44, 5.39], [9.87, 6.55, 8.53], [9.84, 8.01, 2.99], [5.29, 1.98, 2.94], [1.66, 6.59, 4.65], [7.1, 4.53, 4.48], [4.94, 8.64, 9.65], [1.19, 3.17, 2.45], [8.51, 9.8, 5.42], [7.51, 8.54, 7.98], [4.42, 7.59, 6.88], [5.07, 9.03, 2.4], [5.9, 4.38, 1.86]], "Mg": [[2.6, 5.6, 7.25], [6.86, 2.15, 6.44], [3.77, 3.51, 0.04], [8.22, 2.82, 1.89], [0.68, 1.31, 7.27], [2.46, 8.08, 1.39], [7.78, 10.08, 2.55]], "O": [[7.93, 1.96, 0.05], [1.55, 1.32, 1.94], [6.51, 7.98, 9.42], [8.51, 3.58, 5.25], [0.96, 8.95, 2.33], [7.63, 6.33, 4.91], [6.9, 0.43, 5.39], [6.62, 3.22, 3.18], [5.44, 8.31, 4.08], [4.79, 2.92, 1.56], [1.57, 0.13, 4.48], [2.7, 6.81, 3.2], [0.62, 7.94, 5.24], [4.7, 5.9, 6.98], [7.05, 4.24, 0.45], [9.45, 1.02, 5.87], [5.21, 0.15, 9.33], [8.79, 7.74, 9.08], [2.36, 1.86, 6.28], [7.95, 0.13, 8.3], [5.33, 5.52, 4.29], [3.87, 9.89, 5.73], [0.46, 3.25, 7.02], [3.47, 4.06, 5.86], [8.48, 9.71, 0.71], [4.34, 8.19, 1.0], [9.24, 5.86, 7.01], [1.99, 5.94, 0.98], [3.13, 1.74, 9.28], [0.11, 1.08, 9.35], [1.35, 7.21, 8.37], [3.38, 9.72, 2.65], [1.63, 9.63, 7.35], [0.89, 2.85, 4.21], [8.66, 8.93, 3.88], [7.31, 5.46, 2.68], [5.92, 0.43, 2.47], [4.42, 1.89, 4.43], [8.51, 8.41, 6.49], [9.15, 7.15, 1.53], [6.76, 8.05, 2.05], [1.62, 3.3, 0.58], [0.02, 5.13, 9.49], [1.99, 9.44, 9.98], [2.72, 4.71, 8.97], [1.38, 5.27, 5.71], [2.96, 7.5, 5.88], [6.13, 3.88, 5.9], [5.91, 8.49, 6.86], [10.03, 6.34, 3.71], [5.52, 2.79, 9.12], [4.87, 1.59, 7.07], [7.84, 3.35, 7.98], [8.82, 1.48, 3.11], [4.53, 5.46, 1.58], [3.68, 8.19, 8.41], [2.55, 4.2, 2.9], [9.74, 4.0, 2.11]], "Si": [[2.07, 8.65, 8.56], [7.1, 3.16, 9.42], [8.71, 0.59, 9.64], [1.49, 4.78, 10.01], [4.84, 4.84, 5.73], [1.88, 0.02, 2.94], [3.06, 5.54, 2.25], [3.78, 1.38, 5.8], [4.63, 1.45, 8.7]]}}, "density": {"method": "The volume that VASP's r²SCAN+rVV10 gave after the learned potential's quench.", "known_error": "It was 4% from the measured density (root mean square) in 45 oxide glasses and dense films.", "g_per_cm3": 3.08}, "thermal_conductivity": {"method": "Calculated by the harmonic theory of Allen and Feldman, in r²SCAN+rVV10 without spin, by our plane-wave PAW DFT code. That relaxed the cell's atoms again at its volume, to 0.003 eV/Å, and found its force constants by perturbation theory, at 500 eV and Γ. They were interpolated to 4×4×4 wavevectors, with the long-ranged forces of the Born charges. A mode's diffusivity sums its couplings to the others by the heat flux, and we gave that sum's delta function a Gaussian's standard deviation of 1.6 meV, which is four spacings of the lower half of the modes. The modes have Bose–Einstein statistics, and the structure is frozen at every temperature. Anharmonicity, the long free paths of sound waves, any electrons' heat and a film's interfaces are left out.", "known_error": "It usually reads low, and it failed its check on films. For about 55 bulk oxide glasses at room temperature, it gave a median 0.8 of the measured value, and 0.65 to 1.1 for eight in ten. About a quarter of those were measured as diffusivities, which we multiplied by our own heat capacities. For 19 oxide and nitride films the median was 0.8 too, but that range was 0.5 to 1.6, and it predicted the changes between one laboratory's films no better than assuming none. In–Zn and In–Ga–Zn oxides read 0.45 to 0.75, and no oxide of Hf or Zr could be checked. Other temperatures are nearly unchecked, and the cold values can be much lower still, as Si₃N₄'s was at 100 K.", "at_300_k_w_per_m_k": 1.38, "along_x_y_and_z_at_300_k_w_per_m_k": [1.36, 1.42, 1.38], "by_temperature_w_per_m_k": {"100 K": 0.562, "150 K": 0.872, "200 K": 1.1, "250 K": 1.27, "300 K": 1.38, "400 K": 1.54, "500 K": 1.62, "600 K": 1.68}}, "dielectric_response": {"method": "Perturbation theory in r²SCAN+rVV10 by our DFT code, on a shifted 2×2×2 mesh, with the ions' part from the harmonic modes at Γ. One soft mode can dominate that part in a cell.", "known_error": "These weren't themselves checked against measurements. In 356 oxide cells both constants were a median 2% above those of a method in VASP, whose static constant erred by about 25% against measured oxides. That one was 1.6 to 1.8 times too high for five of nine films with much La or Zr, and only 0.4 to 0.6 of the four highest measured constants, those of Nb₂O₅, SrTa₂O₆, LaLuO₃ and a bismuth borate.", "electronic_dielectric_constant": 2.74, "static_dielectric_constant": 10.1, "mean_born_charges_e": {"Al": 2.77, "Mg": 2.07, "O": -1.79, "Si": 3.14}}, "run_times": ["r²SCAN+rVV10 relaxation, perturbation theory with a field and Allen–Feldman sums in our DFT code (96 atoms): 294 s on 16 vCPUs (AMD EPYC)."]}